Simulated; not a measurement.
{"formula": "Li4As2O7", "space_group": "P-1", "property": "effective masses", "method": {"name": "r²SCAN without spin–orbit coupling or phonons, as the bare bands' conductivity masses, averaged over each edge's carriers at 300 K", "program": "The DFT code and BoltzTraP2 26.3.1", "known_error": "We have no test on bands as narrow as its holes', whose masses depend strongly on the functional, and whose real carriers often hop as small polarons, while in our tests the electrons' masses of 12 semiconductors were 8% off HSE06's."}, "notes": ["A carrier's mass is the harmonic mean over directions.", "The distance to the next band is the least at one k-point, among the states within 0.1 eV of the edge.", "Coordinates of k are in the reciprocal axes of the conventional cell.", "The remaining notes are on the crystal's structure and ground state.", "The gap in r²SCAN is typically 20 to 30% too narrow, by our tests."], "structure": {"cell": {"a": 5.272, "b": 7.855, "c": 8.142, "alpha": 63.48, "beta": 89.63, "gamma": 89.53}, "sites": [["Li", "2i", 0.1827, 0.3669, 0.0193], ["Li", "2i", 0.1898, 0.5245, 0.5963], ["Li", "2i", 0.3113, 0.2375, 0.4552], ["Li", "2i", 0.3145, 0.8173, 0.7463], ["As", "2i", 0.1821, 0.945, 0.3235], ["As", "2i", 0.3193, 0.6512, 0.1756], ["O", "2i", 0.1303, 0.052, 0.6528], ["O", "2i", 0.1786, 0.4944, 0.3702], ["O", "2i", 0.1923, 0.6374, 0.9935], ["O", "2i", 0.2459, 0.8821, 0.1443], ["O", "2i", 0.3108, 0.1618, 0.2495], ["O", "2i", 0.3234, 0.7793, 0.5123], ["O", "2i", 0.3682, 0.3776, 0.814]], "relaxed_in": "r²SCAN", "starting_structure": "a calculated one from the Materials Cloud three-dimensional crystals database, as copied in the data set Massive Atomic Diversity"}, "values": {"electron_mass_mₑ": 0.63, "electron_masses_by_direction_mₑ": {"at 12° from [011]": 0.52, "at 14° from a": 0.69, "at 16° from [01−1]": 0.71}, "electron_density_of_states_mass_mₑ": 0.62, "effective_density_of_conduction_states_at_300_K_per_cm3": 1.2e+19, "conduction_bottom_at": "Γ", "distance_to_the_next_conduction_band_eV": 1.35, "hole_mass_mₑ": 6.8, "hole_masses_by_direction_mₑ": {"at 24° from [10−1]": 3.4, "at 20° from [110]": 8.8, "at 8° from [01−1]": 29}, "hole_density_of_states_mass_mₑ": 7.7, "effective_density_of_valence_states_at_300_K_per_cm3": 5.4e+20, "valence_top_at": "zone-boundary point k = (0, 0.5, 0.5)", "distance_to_the_next_valence_band_eV": 0.0}, "ground_state": {"method": "r²SCAN", "program": "dft", "energy_above_hull_meV_per_atom": 8, "magnetic_order": "none"}, "run_times": {"this_property": ["r²SCAN single point with band energies, 5 runs (26 atoms, 36 k-points): from 16 s (bands at 91 k-points) to 26 s (bands at 297 k-points) on 16 vCPUs (AMD EPYC), summing to 1.8 min.", "BoltzTraP2, band interpolation and Boltzmann transport (26 atoms, 8 bands, 613 irreducible k-points): 12 s on 4 vCPUs (AMD EPYC).", "Together these used 30 vCPU-minutes."]}}